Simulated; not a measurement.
{"property": "segregation of a dopant, solute or vacancy to a planar fault", "host": "Cu", "host_structure": "fcc", "fault": "intrinsic stacking fault on (1 1 1)", "guest": "Os on a site of Cu", "series": ["Guests on sites of Cu at the intrinsic stacking fault on (1 1 1) in fcc Cu"], "definition": "A segregation energy is that of the cell with the guest at a site, less that with it at the reference, 11.4 Å from the fault's middle. A negative one means that the fault binds the guest.", "method": "r²SCAN, with plane waves and PAW, in a fixed periodic cell of 132 sites, in which the faults lie 23 Å apart and the guest 8.8 Å from its images. The learned potential PET-MAD, which knows no charge, relaxed 15 starts, with the guest or its neighbours pushed off each site. r²SCAN relaxed every atom, from each ideal site, keeping each start's symmetry. The plane waves faded out smoothly about a cutoff of 540 eV, with Gaussian smearing of 0.2 eV, and energies are taken to zero width. It was relaxed on 4×4×1 k-points, and its energy is on 7×7×2. The DFT code's search for lower electronic states ran on each final structure, on the coarser mesh, and included magnetic ones. PBEsol and RPBE repeated the main sites as single points on r²SCAN's structures, at 360 and 360 eV. The structures were scaled by 0.997 for PBEsol and 1.027 for RPBE, which brings the pure host to that functional's own volume. There is no spin–orbit coupling, and no vibration or temperature. Neighbours are listed out to 3.08 Å, or to 1.22 times the nearest one's distance if that is more.", "known_errors": "No segregation energy has been checked directly. The changes that they imply in an intrinsic fault's energy missed their check against four measured alloys of Cu and Ag, with 5 to 10% of solute: all fell, as measured, but the median error was 75% (8 mJ/m²), and the three of Cu fell too far. Wider or longer cells, or denser k-meshes, moved the energies of ten substitutional solutes in nonmagnetic elemental metals by 0.005 eV (5%) on average, and at most by 0.02. Larger cells weren't tried in compounds. A search with three times the starts and no symmetry changed one of 13 cases drawn at random, none of them an interstitial, by over 0.01 eV. That was Ni in TiN, by 0.06, which can leave its site in several directions. A metal's expansion is an estimate, corrected by the finer mesh's stress and a guessed stiffness, and can differ by 0.05 Å from its relaxed structure's.", "segregation_energy_on_the_site_nearest_the_fault's_middle_eV": {"r2SCAN": 0.044, "PBEsol": 0.043, "RPBE": 0.044}, "agreement": "The methods agree on the sign. They span 0.001, or 2% of their mean size.", "lowest_site_near_the_fault": {"height_ang": -5.17, "segregation_energy_eV": {"r2SCAN": -0.018, "PBEsol": -0.017, "RPBE": -0.011}}, "sites": [{"height_ang": -1.04, "segregation_energy_eV": {"r2SCAN": 0.044, "PBEsol": 0.043, "RPBE": 0.044}, "r2SCAN": {"without_the_guest": {"stacking": "hexagonal", "neighbours_ang": "9 Cu at 2.529, 3 Cu at 2.535", "bader_charge_e": 0.0}, "neighbours_ang": "6 Cu at 2.554, 3 Cu at 2.559, 3 Cu at 2.567", "move_off_the_site_ang": 0.01, "bader_charge_e": -0.41, "segregation_on_the_coarser_mesh_eV": 0.043}}, {"height_ang": -3.1, "segregation_energy_eV": {"r2SCAN": -0.001, "PBEsol": -0.001, "RPBE": 0.005}, "r2SCAN": {"without_the_guest": {"stacking": "cubic", "neighbours_ang": "12 Cu at 2.528", "bader_charge_e": 0.0}, "neighbours_ang": "9 Cu at 2.554, 3 Cu at 2.559", "move_off_the_site_ang": 0.0, "bader_charge_e": -0.42, "segregation_on_the_coarser_mesh_eV": -0.003}}, {"height_ang": -5.17, "segregation_energy_eV": {"r2SCAN": -0.018, "PBEsol": -0.017, "RPBE": -0.011}, "r2SCAN": {"without_the_guest": {"stacking": "cubic", "neighbours_ang": "12 Cu at 2.528", "bader_charge_e": 0.0}, "neighbours_ang": "12 Cu at 2.555", "move_off_the_site_ang": 0.0, "bader_charge_e": -0.42, "segregation_on_the_coarser_mesh_eV": -0.016}}, {"height_ang": -9.3, "segregation_energy_eV": {"r2SCAN": -0.001}, "r2SCAN": {"without_the_guest": {"stacking": "cubic", "neighbours_ang": "12 Cu at 2.528", "bader_charge_e": 0.0}, "neighbours_ang": "12 Cu at 2.555", "move_off_the_site_ang": 0.0, "bader_charge_e": -0.42, "segregation_on_the_coarser_mesh_eV": -0.005}}, {"height_ang": 11.36, "role": "the reference", "stands_at_eV": 0.0, "r2SCAN": {"without_the_guest": {"stacking": "cubic", "neighbours_ang": "12 Cu at 2.528", "bader_charge_e": 0.0}, "neighbours_ang": "12 Cu at 2.555", "move_off_the_site_ang": 0.0, "bader_charge_e": -0.42}}], "change_in_the_fault's_energy_for_each_percent_of_those_sites_mJ_per_m2": {"about": "It's an estimate for dilute guests spread at random, with no segregation. One part sums the energies on the 6 atomic planes of Cu nearest the fault, and is uncertain by about 0.9, from the reference alone. The other is from the fault's own stress, as each per cent changes the lattice by +0.106%, taken as alike along all axes.", "r2SCAN": 1.8, "its_parts": {"from_the_sites": 1.5, "from_the_lattice": 0.3}}, "relaxation_volume_at_the_reference_from_the_cell's_pressure_r2SCAN_ang3": 3.6, "clean_fault_r2SCAN": {"energy_mJ_per_m2": 50.4, "expansion_along_the_normal_ang": 0.01, "volume_for_each_site_ang3": 11.43}, "perfect_crystal_r2SCAN": {"space_group": "Fm-3m (225)", "unstrained_cell_to_which_the_indices_refer": {"a_ang": 3.576, "b_ang": 3.576, "c_ang": 3.576, "alpha": 90.0, "beta": 90.0, "gamma": 90.0}, "bulk_modulus_at_fixed_shape_and_sites_GPa": 162}, "structures_r2SCAN": {"about": "The atoms are those nearest the guest, in Å from it, with z along the fault's normal.", "cell_ang": [[7.585, -4.379, 0.0], [0.0, 8.759, 0.0], [0.0, 0.0, 22.719]], "at_a_height_of_-1.04_ang": ["Os 0.000 0.000 0.000", "Cu 1.288 2.205 0.007", "Cu 2.554 0.013 0.007", "Cu -1.266 -2.218 0.007", "Cu 1.266 -2.218 0.007", "Cu -2.554 0.013 0.007", "Cu -1.288 2.205 0.007", "Cu 1.277 0.737 -2.092", "Cu 0.000 -1.474 -2.092", "Cu -1.277 0.737 -2.092", "Cu 1.272 0.735 2.106", "Cu 0.000 -1.469 2.106", "Cu -1.272 0.735 2.106", "Cu -2.524 -1.457 -2.063", "Cu 2.524 -1.457 -2.063", "Cu 0.000 2.915 -2.063", "Cu -2.528 -1.459 2.085", "Cu 2.528 -1.459 2.085", "Cu 0.000 2.919 2.085", "Cu 0.000 0.000 4.160", "Cu -3.778 -2.181 0.008", "Cu 0.000 4.363 0.008", "Cu 3.778 -2.181 0.008", "Cu 1.263 -3.659 -2.066", "Cu -2.538 2.923 -2.066", "Cu -1.265 -0.730 -4.142", "Cu 0.000 1.461 -4.142", "Cu 1.265 -0.730 -4.142", "Cu 1.264 -3.656 2.087", "Cu -2.535 2.922 2.087"], "at_the_reference": ["Os 0.000 0.000 0.000", "Cu 1.277 2.211 0.000", "Cu 2.553 0.000 0.000", "Cu -1.277 -2.211 0.000", "Cu 1.277 -2.211 0.000", "Cu -2.553 0.000 0.000", "Cu -1.277 2.211 0.000", "Cu 1.277 0.737 -2.089", "Cu -1.277 -0.737 2.089", "Cu 1.277 -0.737 2.089", "Cu 0.000 -1.475 -2.089", "Cu 0.000 1.475 2.089", "Cu -1.277 0.737 -2.089", "Cu 2.529 1.460 2.070", "Cu -2.529 -1.460 -2.070", "Cu 0.000 -2.920 2.070", "Cu 2.529 -1.460 -2.070", "Cu -2.529 1.460 2.070", "Cu 0.000 2.920 -2.070", "Cu 3.793 2.190 0.000", "Cu 0.000 4.379 0.000", "Cu 3.793 -2.190 0.000", "Cu 2.535 -2.924 2.070", "Cu 1.264 -3.657 -2.070", "Cu -1.264 3.657 2.070", "Cu -2.535 2.924 -2.070", "Cu 1.264 0.730 4.141", "Cu -1.264 -0.730 -4.141", "Cu 0.000 -1.460 4.141", "Cu 1.264 -0.730 -4.141"]}, "run_times": ["r²SCAN relaxation of the perfect crystal, in the DFT code (1 atoms): 12 s on 8 vCPUs (AMD EPYC).", "r²SCAN relaxation of a fault, with single points of it and of the perfect crystal, in the DFT code (11 atoms): 221 s on 16 vCPUs (AMD EPYC).", "a search of a guest's sites and forms on the learned potential PET-MAD (132 atoms): 59 s on 16 vCPUs (AMD EPYC).", "r²SCAN runs of the wide cell without a guest, in the DFT code, 2 runs (132 atoms): 51 to 160 s each on 16 vCPUs (AMD EPYC).", "r²SCAN relaxation and single point of a guest at one site, in the DFT code, 5 runs (132 atoms): 845 to 1,134 s each on 16 vCPUs (AMD EPYC).", "PBEsol search for the perfect crystal's volume, in the DFT code (1 atoms): 4 s on 8 vCPUs (AMD EPYC).", "PBEsol single points on r²SCAN's structures, in the DFT code, 4 runs (132 atoms): 319 to 683 s each on 16 vCPUs (AMD EPYC).", "RPBE search for the perfect crystal's volume, in the DFT code (1 atoms): 6 s on 8 vCPUs (AMD EPYC).", "RPBE single points on r²SCAN's structures, in the DFT code, 4 runs (132 atoms): 235 to 607 s each on 16 vCPUs (AMD EPYC)."]}